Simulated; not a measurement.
{"formula": "TlVO(SO4)2", "space_group": "P2_12_12_1", "property": "point defect", "of": {"defect": "F on O's site", "site": ["O", "4a", 0.2079, 0.2327, 0.6151]}, "method": {"name": "r²SCAN supercell at one k-point, searched from several starting structures in PBEsol, corrected for its size, and set against HSE06's band edges", "program": "VASP 6.6.1, with our DFT code for the band edges and the permittivity, and pydefect 0.10.1 for the correction"}, "notes": ["Only the nearest neighbours are listed, so longer bonds may be left out. In such a compound of Tl and V, HSE06's gap may be too wide as well as too narrow, and the levels' depths err with it. The edges' error also passes into the formation energies of charged states, and of those with a shallow or localised carrier.", "The remaining notes are on the crystal's structure and ground state.", "The gap in r²SCAN is typically 20 to 30% too narrow, by our tests."], "caution": "Some of these results are doubtful; see the notes after them.", "values": {"host_band_gap_eV": 2.72, "stable_charges": [1, 0], "further_charges_may_be_stable": true, "transition_levels": [{"charges": "+1/0", "above_valence_band_eV": 1.65, "below_conduction_band_eV": 1.07, "kind": "electron localised at the defect"}], "formation_energy_with_fermi_level_at_valence_band_top_eV": {"+1": -1.38, "0": 0.27}, "formation_energy_with_fermi_level_in_mid_gap_eV": -0.02, "growth_for_these_energies": {"favours_the_defect": "most", "chemical_potentials_from_elements_at_0_K_eV": {"F": -2.31, "O": -1.12}, "in_equilibrium_with": ["solid VO(SO₄) from the Materials Project", "solid TlSO₃F from the Materials Project"]}, "unpaired_electrons": {"+1": 0, "0": 1}, "capture_of_a_carrier": {"charge_before": 0, "captures": "hole", "zero_phonon_line_eV": 1.65, "relaxation_energy_eV": 0.79, "mean_phonon_energy_meV": 85, "huang_rhys_factor": null, "classical_barrier_to_nonradiative_capture_eV": 0.24, "emission_peak_if_radiative_eV": 0.86, "emission_width_at_300_K_eV": 0.63}}, "structure": {"cell": {"a": 4.945, "b": 8.846, "c": 16.95}, "sites": [["Tl", "4a", 0.2254, 0.0865, 0.4446], ["V", "4a", 0.2471, 0.1692, 0.1918], ["S", "4a", 0.2436, 0.3755, 0.9255], ["S", "4a", 0.2467, 0.7706, 0.1991], ["O", "4a", 0.0214, 0.1928, 0.2855], ["O", "4a", 0.026, 0.9156, 0.6116], ["O", "4a", 0.0463, 0.3327, 0.7383], ["O", "4a", 0.0533, 0.5866, 0.3601], ["O", "4a", 0.2079, 0.2327, 0.6151], ["O", "4a", 0.2138, 0.5176, 0.4889], ["O", "4a", 0.2437, 0.336, 0.163], ["O", "4a", 0.2409, 0.7821, 0.445], ["O", "4a", 0.2459, 0.0828, 0.7371]], "relaxed_in": "r²SCAN", "starting_structure": "a calculated one from the Materials Cloud three-dimensional crystals database, as copied in the data set Massive Atomic Diversity"}, "ground_state": {"method": "r²SCAN", "program": "our DFT code", "energy_above_hull_meV_per_atom": 0, "magnetic_order": "none"}, "notes_on_the_results": {"notes": ["Charges from +1 to −1 were calculated, in a supercell of 104 atoms whose images lie 9.9 Å apart. There, at one mean-value k-point, away from Γ, VASP relaxed 13 defect structures with PBEsol, and then, with r²SCAN, the best at each charge that the defect held. A relaxation stops, often at its first step in the second functional, once it is predicted to gain under 4 meV more in the first or 8 meV in the second, and that gain is counted. One that runs out of steps may have up to 50 meV left. The size correction (after Kumagai and Oba) uses a static permittivity of 7.6 to 19.0 by axis. Of three sites it is on the one that is lowest at a charge of +1, by 0.03 and 0.27 eV in PBEsol. Its other charges were started only there, and on another site its levels may differ. Of the nine sites that O has, only three were calculated.", "Aligned by the mean electrostatic potential, HSE06's valence-band top lies 0.46 eV below r²SCAN's, and its conduction-band bottom 0.53 eV above r²SCAN's, whose gap is 1.73 eV with the supercell's settings. These values leave out spin–orbit coupling, which hardly changes the ground state's gap. Unless it is said below, a deep level stays put while those edges move, so its depth changes by that edge's shift.", "At the level (+1/0) the electron is localised on a single V (one with 6 O neighbours). Its energy is taken from the orbital that it fills, in the distorted cell with that orbital empty, since r²SCAN would spread it out, and moves with the conduction-band bottom from r²SCAN to HSE06. It isn't known whether the defect can turn negative, since no starting structure put a second electron into the first one's distortion.", "At a charge of +1, it has 1 S at 1.57 Å, where O had 1 S at 1.44 Å. At a charge of 0 the defect has the localised electron. 81% of its orbital is on one V. The V's 6 bonds to O, of 1.58 to 2.26 Å, change by between −0.02 and +0.11 Å. Farther out, two Tl at 4.76 to 4.98 Å move most, by 0.21 Å.", "At a charge of 0 the defect can capture a hole from the valence-band top, which frees 1.65 eV. The atoms then move, by 5.5 amu^½ Å in mass-weighted distance, and give 0.79 eV to phonons, so the emission peaks at 0.86 eV. Of that relaxation, 0.29 eV is the correction for the cell's size, mostly for the ions' polarisation beyond it. The motion and its forces are only those within the cell. By the forces that set off that motion, the phonons' mean energy is 85 meV, and so the Huang–Rhys factor is 9.3. That makes the band 0.61 eV wide at half its height in the cold, and 0.63 eV at 300 K. The two states' parabolas cross 0.24 eV up, which is the classical barrier to capture without light. Any error in HSE06's gap passes into these energies. Stiff modes rule the phonons' mean energy, and far softer ones the atoms' motion, so that Huang–Rhys factor can't be trusted. The hole is taken from its band's edge, though by this method it first traps itself in this crystal, by at least 0.71 eV, which would lower the zero-phonon line by as much. In our tests in GaN, this method's emission peaks were 0.15 to 0.9 eV too low.", "By this method an electron also traps itself in the perfect crystal, by 0.66 eV, so no more than the rest of its depth binds it to the defect.", "With the Fermi level at the valence-band top, the formation energy is 4.08 eV at a charge of −1. By these runs that charge is never stable, and in a larger cell the defect may not keep it.", "F₂ and O₂ are taken as no richer than at 1000 K and 1 bar, and all else is at 0 K. With the Fermi level less than 1.38 eV above the valence-band top its energy is below zero, so it would form until it had pushed the Fermi level back."], "on_the_method": {"known_error": "Twenty donors' levels were 0.15 eV from measured ones on average, but the seven deeper than 0.1 eV were 0.4 off and the worst 1.4; formation energies were 0.5 eV off for Schottky and Frenkel pairs, nearly all in halides, and a like calculation of neutral oxygen vacancies was 0.8 eV off."}}, "run_times": {"this_property": ["Our DFT code, r²SCAN single point (52 atoms, 12 k-points): 31 s on 4 vCPUs (AMD EPYC).", "Our DFT code, r²SCAN single point (52 atoms, 60 k-points): 28 s on 16 vCPUs (AMD EPYC).", "Our DFT code, HSE06 single point with band energies (52 atoms, 18 k-points, bands at 2 k-points): 5.9 min on 32 vCPUs (AMD EPYC).", "Our DFT code, r²SCAN single point with band energies (52 atoms, 30 k-points, bands at 4 k-points): 21 s on 16 vCPUs (AMD EPYC).", "Our DFT code, r²SCAN DFPT Γ-point phonons, permittivity and Born charges with their ground state (52 atoms, 24 k-points, further k-points of its own for the field's response): 8.4 min on 16 vCPUs (AMD EPYC).", "Our DFT code, r²SCAN DFPT Γ-point phonons with their ground state (52 atoms, 80 k-points): 15 min on 16 vCPUs (AMD EPYC).", "pydefect, finite-size charge corrections, 20 runs: 2 to 3 s each on 4 vCPUs, summing to 49 s.", "Its runs, timed or not, include those on the perfect crystal, and any on an element, but not those behind its hull of competing phases."]}}